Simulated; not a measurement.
{"formula": "CrAg3Au12", "space_group": "P4/mmm", "property": "orbital make-up of the electronic states", "method": {"name": "r²SCAN, with Löwdin's projections of the states", "program": "our DFT code", "known_error": "In our tests on 61 crystals, our DFT code and VASP agreed within 0.05 eV on a centre and 1 point on a share nine times in ten, but another choice of orbitals often changes a share by 10 to 60% of itself, and typically moves a centre by 0.1 eV, or by 0.3 for an early metal's d and 0.7 for a metal's p."}, "notes": ["Our DFT code projects the states on free atoms' orbitals, made orthogonal by Löwdin's method, and our own script averages over energy, so counts and shares are approximate.", "A shell's centre is the mean energy of the middle 80% of its filled states, over all its element's atoms, and its marks are the means around their 10% and 90% points. Its count includes its share of the bonds, so a formally empty shell has one too.", "Energies are from the Fermi level, and states are counted down to −12 eV, or −17 for Cr 3d. A shell may have gaps between its marks, so its centre is a mean and needn't be a level. Weight in a distant band can pull a mark far out, and the centre too.", "Densities of states are of both spins, and are converged to about 5%, except beside narrow peaks and in dips. Those at the Fermi level are averaged over about 0.1 eV, so beside a steep edge they take in its tail.", "These states are calculated without spin–orbit coupling, which would split Au 5d.", "The remaining notes are on the crystal's structure and ground state.", "r²SCAN puts the magnetic metals Cr, Fe and Co too low in energy beside many of their compounds, so one that has been made can seem unstable, most of all where that element is among its competing phases.", "r²SCAN can give a metal moments that are too large, or that the real one lacks, and can choose the wrong order."], "caution": "Some of these results are doubtful; see the notes after them.", "values": {"filled_shells": {"Cr 3d": {"electrons_per_atom": 5.0, "centre_eV": -1.46, "lower_mark_eV": -4.8, "upper_mark_eV": -0.5}, "Ag 4d": {"electrons_per_atom": 9.9, "centre_eV": -4.58, "lower_mark_eV": -6.3, "upper_mark_eV": -2.8}, "Au 5d": {"electrons_per_atom": 9.8, "centre_eV": -4.4, "lower_mark_eV": -6.3, "upper_mark_eV": -2.5}}, "states_at_the_fermi_level_per_eV_per_atom": 0.29, "mean_states_per_eV_per_atom_in_ranges_from_the_fermi_level": {"−1.5 to 0 eV": 0.41, "−0.3 to 0 eV": 0.3, "0 to 0.3 eV": 0.28, "0 to 1.5 eV": 0.28}, "shares_at_the_fermi_level_percent": {"Au 5d": 23, "Cr 3d": 9, "Ag 4d": 2, "the rest": 65}, "states_at_the_fermi_level_per_eV_per_atom_of_its_element": {"Cr 3d": 0.43, "Ag 4d": 0.038, "Au 5d": 0.089}}, "structure": {"cell": {"a": 4.11, "c": 16.427}, "sites": [["Cr", "1a", 0, 0, 0], ["Ag", "1b", 0, 0, 0.5], ["Ag", "2g", 0, 0, 0.249], ["Au", "1c", 0.5, 0.5, 0], ["Au", "1d", 0.5, 0.5, 0.5], ["Au", "2h", 0.5, 0.5, 0.2485], ["Au", "4i", 0, 0.5, 0.1222], ["Au", "4i", 0, 0.5, 0.3743]], "relaxed_in": "r²SCAN", "starting_structure": "a calculated one from the Alexandria database"}, "ground_state": {"method": "r²SCAN", "program": "our DFT code", "energy_above_hull_meV_per_atom": 7, "magnetic_order": "ferromagnetic", "kind_of_order_is_decided_in_this_method": false}, "notes_on_the_results": {"notes": ["Within 1.5 eV of the Fermi level the density of states, per eV and atom and averaged over about 0.1 eV, is highest (0.56) at −0.70 eV. It stays above half of that from −1.63 to +0.13 eV, which reaches beyond those 1.5 eV. Within 1.5 eV of the Fermi level it is lowest (0.25) at +0.95 eV.", "The rest of the states lies in shells that aren't named, such as most elements' outer s, or in no orbital, as between the atoms. At the Fermi level it is so large that the named shells are a poor description. Most metals' empty p shells aren't projected on, so their neighbours' counts and shares take in part of that weight.", "The remaining notes are on the crystal's structure and ground state.", "The magnetic order is undecided, since the lowest states are too close to rank with confidence."]}, "run_times": {"this_property": ["Our DFT code, r²SCAN single point with density of states, 2 runs (16 atoms, 1,024-point k-mesh for the density of states, spin-polarised): 76 s (676 k-points) and 1.8 min (243 k-points) on 16 vCPUs."]}}